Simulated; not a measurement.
{"step": "Rh(CH2CHCH2)(CO)2* → Rh(CO)2* + CH2CHCH2*", "covered_by": "H*, 10 in the cell, or 9.9 a nm²", "face": "Rh(111)", "about": "Part of a network of reactions for the thermal atomic layer deposition of Rh on itself. The slab was cut from the crystal at rev-vdW-DF2's lattice (a = 3.811 Å), and is 6.6 Å thick, with its lowest 50% of atoms held. In rev-vdW-DF2's tests of this slab with Cl, CO and an adatom, a finer k-mesh than the energies' moved an energy of adsorption by up to 0.01 eV (0.6%), a wider cell (where the site was the same) by 0.04 eV (2.1%), and more held layers by 0.06 eV (3.0%), where the percentages are of those energies' mean size. The clean slab has no moment in rev-vdW-DF2, but r²SCAN+rVV10 has a magnetic state that is 3 meV an atom lower, which isn't used.", "method": "Plane-wave PAW DFT in our DFT code. rev-vdW-DF2 made the structures and vibrations, from starts that learned potentials proposed, and r²SCAN+rVV10, optB88-vdW and RPBE are single points on those structures. optB88-vdW is close kin to rev-vdW-DF2, so their agreement shows little. RPBE has no dispersion, so it binds large fragments too weakly, to the slab and to each other. A star marks what is adsorbed. Energies are electronic, with no zero-point energy unless they say so. PET-MAD ran with D3 dispersion. The slab is Rh64, with its lowest 32 atoms held, in a cell of 1.01 nm² by 25 Å, with a dipole correction. Its k-mesh is 2×2 shifted for structures and 3×3 shifted for energies, which are extrapolated from a Gaussian smearing of 0.2 eV. Each energy had a search for lower electronic states. rev-vdW-DF2's also tested for a magnet, and the other methods have spin only where it found one. In a bond or a structure the slab's atoms are marked (s) and the layer's (l), and z is from the slab's highest atom under the layer alone. Atoms count as bonded within 1.22 times the sum of their covalent radii plus 0.1 Å, and hollows of different stacking aren't told apart. Wavenumbers are with the slab held still, so by the reduced mass the stretch of a bond to one of its atoms is too low, by up to about half where that atom is much the lighter. The layer is held still too, so the stretch of a heavy atom's bond to one of its light atoms can be several times too low. The layer's copies are spectators, and whatever the equation names is added to them. Every structure has that same count, which stay whole on the slab but are arranged anew, and its energy is taken against the layer alone, as its own search arranged it, which needn't be the lowest way. What is added can squeeze the spectators into the rest of a small cell, which can cost more than on a wide face at this coverage. Only a metal atom that is added, bare or in a complex, may bond to spectators, and not if one of its ligands is their like. Any other bond to one counts as another species, and so as another step. Whether such a layer would form, or last at a process's temperature, isn't tested here. Each reactant and product is at its lowest found, in a cell of its own with the whole layer. But Rh(CH2CHCH2)(CO)2* was sought by landing the free molecule, so a lower form may lie behind a barrier. A path may pass through such a form, and the values still count from the given one.", "the_layer_alone_in_rev-vdW-DF2": {"copies_by_their_bonds": {"H to 3 Rh": 10}}, "search": "The learned potential PET-MAD began 32 scans, tried tops in 96 further arrangements of the spectators, and refined the lowest. DFT tried 3 of its lowest paths, and a lower one may exist. Moves between sites, of the spectators too, are taken to be faster than the step.", "known_errors": ["Against 15 barriers of small molecules on Ru, Rh, Ir and NiAl, derived from measurements (three are those of functionals that match molecular beams, one of them RPBE), the mean absolute error was 0.41 eV (46% of the mean size) in rev-vdW-DF2, 0.50 (55%) in r²SCAN+rVV10, 0.35 (39%) in optB88-vdW and 0.16 (18%) in RPBE. On average rev-vdW-DF2 put the 7 from the gas 0.56 eV (77%) too low, the 5 splittings on the surface 0.29 eV (31%) too low and the 3 recombinations 0.28 eV (22%) too high. In rev-vdW-DF2, 29 differences between them of over 0.2 eV (0.87 on average) were 58% off, and 86% had the right sign. So rev-vdW-DF2 missed our pass mark (0.2 eV and 25%, with differences under 50% off and 85% right in sign). RPBE met it. Trends between faces are barely tested. No measured case had a halogen, a precursor or a large ligand, or was on Mo or a silicide.", "In all 26 whole reactions that were checked against tabulated enthalpies (of metal halides, carbonyls and RuO₄), all four methods put the way from the gaseous precursor to the film too far uphill, by a mean 1.6 to 1.9 eV a molecule (47% to 57% of the mean size). Their spread doesn't show this error, and how it's shared among the steps is unknown.", "That check is of clean faces. Among spectators only two values were checked, water's binding among O on Ru and CO's barrier to burning among O on Rh (with 0.44 of a layer, against the measured 0.5), and the mean absolute error was 0.18 eV (20% of the mean size) in rev-vdW-DF2, 0.33 (37%) in r²SCAN+rVV10, 0.18 (21%) in optB88-vdW and 0.27 (30%) in RPBE. These are too few for a pass.", "A lower arrangement may exist. A fragment that is no step's reactant has seldom had such a start.", "Of 161 random states and tops on covered faces, a search twice as long from another seed found one lower by over 0.1 eV for 29 (18%), by 1.12 eV at most, and only a higher one for 25. It found one for 1 of the 2 that had none.", "In 14 random cases with no spin in the narrower cells, VASP's r²SCAN+rVV10 gave the saddles' heights over their two ends within 0.008 eV of this program's on average (1.0% of their mean size), and 0.04 eV at worst."], "outcome": "The top is a saddle that was converged on DFT's forces, with a negative curvature along its mode. DFT relaxations from its two sides gave the structures before and after it. Those could stop at 0.05 eV/Å, so either may be a shelf and no true minimum.", "top_above_the_reactants_eV": {"covered": {"rev-vdW-DF2": 1.61, "r²SCAN+rVV10": 1.66, "optB88-vdW": 1.54, "RPBE": 1.66, "range": "0.12 eV, 7% of their mean size (0.12 eV without RPBE)"}, "clean": {"rev-vdW-DF2": 0.53, "r²SCAN+rVV10": 0.5, "optB88-vdW": 0.61, "RPBE": 0.93}}, "top_above_the_free_molecule_eV": {"covered": {"rev-vdW-DF2": -1.42, "r²SCAN+rVV10": -1.86, "optB88-vdW": -1.5, "RPBE": 0.34, "range": "2.20 eV, 172% of their mean size (0.44 eV without RPBE)", "signs": "differ, but only by RPBE's"}, "clean": {"rev-vdW-DF2": -2.73, "r²SCAN+rVV10": -3.28, "optB88-vdW": -2.64, "RPBE": -0.7}}, "rise_of_the_top_from_the_clean_face_eV": {"rev-vdW-DF2": 1.31, "r²SCAN+rVV10": 1.42, "optB88-vdW": 1.15, "RPBE": 1.04, "range": "0.38 eV, 31% of their mean size (0.27 eV without RPBE)", "signs": "agree"}, "entrance": "PET-MAD pressed the molecule through the layer onto the slab and lifted it off in several ways, and DFT relaxed only the highest point of the lowest one or two, with the height of its centre held and springs that keep its bonds from stretching far, which can raise it. A point whose layer then moved by over 0.8 Å is passed over, so the easiest way in may be lower. It lay 3.1 Å from the slab, and at -0.56 eV against the free molecule in rev-vdW-DF2. So no clear barrier over the gas was seen, but the potential may hide one further in.", "rates": {"about": "By transition-state theory, at kT/h over the highest in free energy of the top and the two sides, with no tunnelling, diffusion or count of equivalent paths. Where two fragments meet, a constant is per site, and is to be multiplied by both coverages. The adsorbate's atoms vibrate harmonically on a rigid slab, with imaginary modes and those under 50 cm⁻¹ raised to that, which understates the entropy of what is loosely bound. They leave out the layer's own vibrations and the entropy of its arrangements. The products apart have no energy here, so no rise to them is counted.", "°C": [200, 300, 400], "forward": {"rev-vdW-DF2_zero_point_change_to_the_top_eV": -0.05, "rev-vdW-DF2_prefactor_over_the_top_at_300_°C_per_s": "4.7e+12", "log10_rate_constant_per_s": {"rev-vdW-DF2": [-4.0, -1.1, 1.0], "r²SCAN+rVV10": [-4.5, -1.5, 0.6], "optB88-vdW": [-3.2, -0.4, 1.5], "RPBE": [-4.5, -1.5, 0.7], "range": [1.3, 1.1, 0.9], "range_without_RPBE": [1.3, 1.1, 0.9]}}, "from_the_gas": {"about": "Of an ideal gas that is trapped at every collision, and then either leaves or takes this step, on 15 sites a nm². It assumes a free way to where the path begins, which may be a ready hole in the layer, so the real chance may be orders of magnitude lower.", "collisions_per_site_and_s_at_10_Pa": [5700.0, 5200.0, 4800.0], "log10_chance_per_collision_if_the_way_in_is_free": {"rev-vdW-DF2": [0.0, 0.0, 0.0], "r²SCAN+rVV10": [0.0, 0.0, 0.0], "optB88-vdW": [0.0, 0.0, 0.0], "RPBE": [-9.6, -8.9, -8.3], "range": [9.6, 8.9, 8.3], "range_without_RPBE": [0.0, 0.0, 0.0]}}}, "in_rev-vdW-DF2": {"apart": {"Rh(CH2CHCH2)(CO)2*": "Rh to 3 Rh; C to 1 Rh (×2)"}, "along_the_path": {"before": {"eV_against_the_top_on_the_structures_mesh": -0.75, "parting_Rh1–C5_Å": 2.34, "bonded": "Rh to 3 Rh; C to 1 Rh (×3)"}, "top": {"eV_against_the_top_on_the_structures_mesh": 0.0, "parting_Rh1–C5_Å": 3.1, "bonded": "Rh to 3 Rh; C to 1 Rh (×3)"}, "after": {"eV_against_the_top_on_the_structures_mesh": -0.37, "parting_Rh1–C5_Å": 3.53, "bonded": "Rh to 3 Rh; C to 1 Rh (×5)"}}, "at_the_top": {"bonds_to_the_slab_Å": {"Rh1–Rh(s)": [2.55, 2.71, 2.71], "C7–Rh(s)": [2.17], "C10–Rh(s)": [1.97], "C12–Rh(s)": [1.97]}, "own_bonds_Å": {"C2–C5": 1.35, "C5–C7": 1.46, "Rh1–C10": 1.98, "C10–O11": 1.18, "Rh1–C12": 1.98, "C12–O13": 1.18}, "bader_charge_e": -0.23, "bader_charges_e": {"Rh1": 0.29, "C2": -0.04, "C5": -0.03, "C7": -0.08, "C10": 0.83, "O11": -1.08, "C12": 0.83, "O13": -1.08}, "work_function_eV": {"the_layer_alone": 5.47, "with_it": 5.18}, "wavenumbers_cm-1": "54i 46 65 75 92 96 118 137 161 210 215 246 340 371 375 390 429 430 433 507 640 698 902 926 954 988 1051 1172 1240 1381 1418 1583 1776 1797 2809 2959 3031 3042 3133", "to_the_nearest_spectators_Å": ["C7–H(l) 2.38", "H8–H(l) 2.49", "H3–H(l) 2.54"], "structure_Å": "Rh1 0.00 0.00 2.12; C2 3.41 0.59 3.41; H3 4.48 0.73 3.22; H4 3.11 -0.34 3.90; C5 2.52 1.53 3.06; H6 1.45 1.37 3.32; C7 2.84 2.81 2.42; H8 3.90 3.06 2.52; H9 2.21 3.63 2.79; C10 -1.88 0.61 2.03; O11 -2.62 0.78 2.93; C12 -0.40 -1.94 2.04; O13 -0.62 -2.66 2.94; Rh(s) -0.27 -1.77 0.08; Rh(s) -1.66 0.63 0.07; Rh(s) 1.10 0.62 -0.10; Rh(s) 2.48 2.91 0.28; H(l) 2.44 4.63 0.94; H(l) 5.14 4.51 0.91; H(l) 5.17 -0.16 0.94"}}, "run_times": ["a search for a fragment's layers with the learned potential PET-MAD (88 atoms): 686 s on 16 vCPUs (AMD EPYC).", "anneals by molecular dynamics, and relaxations with a learned potential, and not DFT (74 atoms): 103 s on one shared H100.", "relaxations with a learned potential, and not DFT (74 atoms): 1 s on one shared H100.", "rev-vdW-DF2 relaxation of a slab in our DFT code, 5 runs (74 atoms): 26 to 156 s each on 16 vCPUs (AMD EPYC, Intel Xeon).", "rev-vdW-DF2 single point on a slab in our DFT code, with a search for lower electronic states, 4 runs (74 to 87 atoms): 24 to 1,166 s each on 16 vCPUs (AMD EPYC, Intel Xeon).", "a search for a fragment's poses with the learned potential PET-MAD (77 atoms): 1,433 s on 16 vCPUs (AMD EPYC).", "a search for a step's saddles with the learned potential PET-MAD, 2 runs (77 to 87 atoms): 3,201 to 3,247 s each on 16 vCPUs (AMD EPYC).", "a search for a fragment's poses among spectators with the learned potential PET-MAD (87 atoms): 975 s on 16 vCPUs (Intel Xeon).", "rev-vdW-DF2 search for a saddle and its ends in our DFT code, with the learned potential PET-MAD choosing the steps (87 atoms): 2,693 s on 16 vCPUs (Intel Xeon).", "r²SCAN+rVV10 single point on a slab in our DFT code, with a search for lower electronic states, 2 runs (74 to 87 atoms): 271 to 272 s each on 16 vCPUs (AMD EPYC, Intel Xeon).", "optB88-vdW single point on a slab in our DFT code, with a search for lower electronic states, 2 runs (74 to 87 atoms): 91 to 100 s each on 16 vCPUs (Intel Xeon).", "RPBE single point on a slab in our DFT code, with a search for lower electronic states, 2 runs (74 to 87 atoms): 57 to 86 s each on 16 vCPUs (Intel Xeon).", "rev-vdW-DF2 force constants of an adsorbate by finite differences in our DFT code, 3 runs (87 atoms): 401 to 496 s each on 16 vCPUs (AMD EPYC)."]}